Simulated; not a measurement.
{"formula": "Y2ThSi4", "space_group": "Immm", "property": "electric field gradients and quadrupole couplings", "method": {"name": "r²SCAN", "program": "dft", "known_error": "In our tests on 74 crystals, 83 quadrupole couplings of various elements lay typically 10% from the measured ones, and within 25% four times in five, though small ones can be far off."}, "notes": ["The gradients are for atoms at rest. Vzz is the tensor's principal value of largest size. A coupling is the size of eQVzz/h, for the isotope's tabulated quadrupole moment Q (Stone, IAEA, INDC(NDS)-0833, 2021). A site's number counts its element's sites in the structure's order.", "Spin–orbit coupling is left out, which can move the gradients at and beside Th. In our tests it moved some heavy elements' by next to nothing, and Bi's in Bi₂Se₃ by over half.", "We haven't compared a gradient at Th with measurement, so the known error doesn't cover it."], "caution": "Some of these results are doubtful; see the notes after them.", "structure": {"cell": {"a": 3.939, "b": 4.294, "c": 17.499}, "sites": [["Y", "4i", 0, 0, 0.1824], ["Th", "2b", 0, 0.5, 0.5], ["Si", "4i", 0, 0, 0.3509], ["Si", "4j", 0.5, 0, 0.4335]], "relaxed_in": "r²SCAN", "starting_structure": "a calculated one from the Alexandria database"}, "values": {"sites": {"Y": {"Vzz_1e21_V_per_m2": 0.23, "asymmetry": 0.6}, "Th": {"Vzz_1e21_V_per_m2": 9.72, "asymmetry": 0.95, "Vzz_axis": "along c", "isotope": "229Th", "quadrupole_coupling_size_MHz": 731, "highest_NQR_line_MHz": 195}, "Si1": {"Vzz_1e21_V_per_m2": -3.2, "asymmetry": 0.07}, "Si2": {"Vzz_1e21_V_per_m2": -3.39, "asymmetry": 0.24}}}, "ground_state": {"method": "r²SCAN", "program": "dft", "energy_above_hull_meV_per_atom": 0, "magnetic_order": "none"}, "notes_on_the_results": {"notes": ["At Y, Si1 and Si2, a coarser mesh of k-points may change the gradient by up to a quarter, or by 0.04 × 10²¹ V/m² where it is small.", "Where the asymmetry is near 1, Vzz's sign and axis say little."]}, "run_times": {"this_property": ["r²SCAN single point with electric field gradients, 2 runs (7 atoms): 7 s (1,296 k-points) and 9 s (3,087 k-points) on 16 vCPUs."]}}